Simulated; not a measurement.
{"material": "amorphous Si₀.₉Al₀.₁O₁.₉₅ on InAs", "family": "amorphous insulators on silicon, germanium and other cubic channels", "design": {"channel": "InAs", "host": "Si", "guest": "Al", "share": 0.1, "nitrogen": 0}, "what": "one cell of amorphous Si₀.₉Al₀.₁O₁.₉₅", "formula": "Al4O78Si36", "method": "Quenched from the melt with the learned potential PET-MAD, which also gave the vibrations, and relaxed with its cell in r²SCAN (our DFT code). The gap with vibrations is from one snapshot, so its difference from the gap at rest is noisy. A gap is at Γ. It passes over one filled level for every 20 anions, and up to as many empty ones that are spread over fewer than ten atoms. The optical permittivity is from r²SCAN in VASP.", "check_against_measurements": {"summary": "This method failed its check, against internal photoemission from one group on 12 channels and photoemission from seven groups on silicon. Between channels, a change in the insulator's conduction edge over the channel's valence edge was 0.68 eV off (root mean square), where 0.5 was allowed and predicting no change gives 0.70. A change of insulator was 0.69 eV off for electrons, against 0.64, and 0.87 for holes, against 0.92. Without silica, both were about twice as far off as predicting no change. Against internal photoemission, the conduction edges of insulators other than silica lay 0.5 eV too low on silicon, on average, and 0.5 eV too high on germanium. Barriers for holes were 0.7 eV too high on average, and Al₂O₃'s and HfO₂'s on silicon 0.9 to 2.3 eV too high. Nine of the alloy channels weren't compared, SiGe among them. The channel's gap, which the barrier for electrons subtracts, is unchecked, as are the density, the permittivity and the bonds.", "properties": {}}, "caveats": ["By our own rule, a cell is partly crystallised if its cations' strongest Bragg peak is over half a perfect crystal's. Glassy ones have 0.15 to 0.4 of it, and some lie between.", "The hybrid's gaps of these glasses can miss those of real films by about 2 eV either way. Silica's is 9.9 eV against a measured 8.9 (Afanas'ev and Stesmans, 2000)."], "quench_ps": 13.8, "partly_crystallised": false, "density_g_cm3": 2.31, "optical_permittivity_zz": 2.184, "gap_ev": {"r2scan": 5.558, "hse06": 6.68, "dielectric_dependent_pbe0": 9.633, "dielectric_dependent_pbe0_with_vibrations": 9.448}, "cations": {"Al": {"anions_around": 4.0, "median_bond_angstrom": 1.737}, "Si": {"anions_around": 4.0, "median_bond_angstrom": 1.616}}, "largest_force_left_ev_angstrom": 0.039, "structure_from_learned_potential": {"lattice_angstrom": [[11.935, 0.0, 0.0], [0.0, 11.935, 0.0], [0.0, 0.0, 11.935]], "sites_fractional": [["O", 0.245, 0.529, 0.3254], ["Si", 0.8676, 0.3135, 0.6725], ["O", 0.4363, 0.1258, 0.1976], ["O", 0.8075, 0.9841, 0.0999], ["O", 0.4358, 0.0573, 0.4965], ["O", 0.2441, 0.3281, 0.0601], ["Si", 0.2643, 0.2777, 0.7524], ["Al", 0.6407, 0.922, 0.7369], ["O", 0.8241, 0.2018, 0.1127], ["O", 0.0759, 0.8665, 0.8053], ["O", 0.0072, 0.63, 0.5247], ["Si", 0.8996, 0.4929, 0.2724], ["Si", 0.7671, 0.6463, 0.883], ["O", 0.9741, 0.8802, 0.0059], ["Si", 0.0709, 0.6023, 0.6444], ["Si", 0.2244, 0.0946, 0.9185], ["Si", 0.63, 0.0847, 0.9124], ["Si", 0.3163, 0.075, 0.1566], ["Si", 0.781, 0.7864, 0.2861], ["O", 0.1477, 0.9252, 0.5996], ["O", 0.4772, 0.9801, 0.7146], ["O", 0.4354, 0.5711, 0.4147], ["Si", 0.1024, 0.3739, 0.5785], ["O", 0.87, 0.0388, 0.3818], ["Al", 0.4522, 0.4329, 0.8475], ["O", 0.3481, 0.3145, 0.2632], ["O", 0.6898, 0.7094, 0.2254], ["Si", 0.7735, 0.599, 0.462], ["Si", 0.9205, 0.9152, 0.1253], ["O", 0.8549, 0.5464, 0.9099], ["O", 0.829, 0.7353, 0.797], ["O", 0.8963, 0.3722, 0.218], ["O", 0.8463, 0.5759, 0.1791], ["O", 0.8285, 0.4992, 0.3918], ["Si", 0.9593, 0.7503, 0.4881], ["Si", 0.0126, 0.9481, 0.8935], ["O", 0.6332, 0.9538, 0.8788], ["O", 0.4113, 0.8438, 0.5651], ["O", 0.9876, 0.5755, 0.7458], ["O", 0.8908, 0.3768, 0.7885], ["Si", 0.521, 0.447, 0.1156], ["Si", 0.4032, 0.9309, 0.4616], ["O", 0.2901, 0.8408, 0.7485], ["O", 0.8853, 0.1811, 0.6942], ["O", 0.5518, 0.3763, 0.7502], ["O", 0.738, 0.018, 0.688], ["O", 0.3422, 0.707, 0.2584], ["O", 0.4645, 0.8888, 0.3518], ["O", 0.0228, 0.2637, 0.0571], ["Si", 0.7982, 0.7456, 0.664], ["O", 0.3045, 0.0988, 0.0241], ["O", 0.5633, 0.2164, 0.5917], ["O", 0.3615, 0.1917, 0.7081], ["O", 0.6952, 0.0922, 0.2539], ["O", 0.3031, 0.9439, 0.1791], ["O", 0.144, 0.7128, 0.6649], ["O", 0.1728, 0.2842, 0.6523], ["O", 0.1313, 0.3792, 0.448], ["Si", 0.7357, 0.0243, 0.3631], ["Si", 0.5319, 0.643, 0.7542], ["O", 0.0863, 0.0385, 0.4085], ["O", 0.2178, 0.1538, 0.2089], ["Si", 0.1617, 0.839, 0.7061], ["O", 0.8843, 0.809, 0.2033], ["O", 0.7426, 0.3411, 0.6278], ["Al", 0.3514, 0.8465, 0.2707], ["O", 0.968, 0.3535, 0.5877], ["O", 0.5473, 0.3281, 0.1809], ["O", 0.4848, 0.4229, 0.99], ["O", 0.1911, 0.2216, 0.8656], ["O", 0.7393, 0.1496, 0.8613], ["O", 0.9114, 0.0109, 0.8323], ["O", 0.107, 0.0349, 0.9378], ["O", 0.1332, 0.3587, 0.2392], ["O", 0.8452, 0.7166, 0.4007], ["Si", 0.7396, 0.0995, 0.1263], ["Si", 0.1356, 0.4531, 0.3343], ["Si", 0.9881, 0.0631, 0.3162], ["Si", 0.5366, 0.5557, 0.502], ["O", 0.0253, 0.5298, 0.309], ["O", 0.0058, 0.9825, 0.2069], ["Si", 0.2363, 0.2892, 0.1886], ["Si", 0.1381, 0.9273, 0.464], ["O", 0.44, 0.5757, 0.8191], ["Si", 0.9544, 0.4831, 0.842], ["O", 0.9846, 0.1874, 0.2688], ["Si", 0.4128, 0.8552, 0.6992], ["O", 0.5201, 0.224, 0.3755], ["O", 0.7364, 0.6866, 0.0098], ["O", 0.6386, 0.5184, 0.119], ["Si", 0.8186, 0.0888, 0.7674], ["Si", 0.3675, 0.5799, 0.2955], ["O", 0.6323, 0.1063, 0.0456], ["Si", 0.4192, 0.0916, 0.7781], ["O", 0.644, 0.6103, 0.4349], ["O", 0.6545, 0.6188, 0.8109], ["O", 0.7215, 0.89, 0.3447], ["O", 0.6828, 0.81, 0.6523], ["O", 0.4333, 0.5194, 0.1934], ["O", 0.3058, 0.0353, 0.8288], ["O", 0.1457, 0.4938, 0.6261], ["Si", 0.7266, 0.618, 0.1281], ["O", 0.525, 0.6216, 0.6194], ["O", 0.5028, 0.7798, 0.7649], ["O", 0.5128, 0.1373, 0.8624], ["Si", 0.4665, 0.2474, 0.2533], ["O", 0.6546, 0.0653, 0.4619], ["Si", 0.5437, 0.1431, 0.4803], ["Al", 0.1248, 0.329, 0.9768], ["O", 0.2676, 0.9111, 0.4151], ["O", 0.3185, 0.3848, 0.8056], ["O", 0.0523, 0.8254, 0.4269], ["Si", 0.9387, 0.2575, 0.1603], ["O", 0.9017, 0.8091, 0.5957], ["O", 0.5653, 0.4268, 0.5312], ["O", 0.7925, 0.624, 0.594], ["O", 0.0627, 0.4413, 0.9088], ["Si", 0.6042, 0.342, 0.6326]]}, "structure_after_r2scan": {"lattice_angstrom": [[11.757, 0.137, -0.062], [0.137, 12.252, 0.192], [-0.062, 0.192, 11.816]], "sites_fractional": [["O", 0.2421, 0.5325, 0.3082], ["Si", 0.8693, 0.3189, 0.6687], ["O", 0.4408, 0.1314, 0.2031], ["O", 0.815, 0.0013, 0.1001], ["O", 0.4336, 0.055, 0.4969], ["O", 0.2385, 0.3237, 0.0587], ["Si", 0.2663, 0.2688, 0.7532], ["Al", 0.6539, 0.9356, 0.732], ["O", 0.8086, 0.2154, 0.1163], ["O", 0.0801, 0.8666, 0.8127], ["O", 0.0111, 0.6366, 0.5232], ["Si", 0.8969, 0.4931, 0.2749], ["Si", 0.7649, 0.6418, 0.8818], ["O", 0.9765, 0.8833, 0.0112], ["Si", 0.0727, 0.6052, 0.6465], ["Si", 0.2303, 0.091, 0.9228], ["Si", 0.6361, 0.0846, 0.9083], ["Si", 0.3218, 0.0798, 0.1606], ["Si", 0.7744, 0.7901, 0.2826], ["O", 0.1421, 0.9186, 0.6009], ["O", 0.4831, 0.9708, 0.7185], ["O", 0.4283, 0.5688, 0.413], ["Si", 0.1063, 0.3837, 0.5795], ["O", 0.8666, 0.0321, 0.3819], ["Al", 0.4582, 0.4215, 0.8473], ["O", 0.3459, 0.3144, 0.2634], ["O", 0.6851, 0.7143, 0.2211], ["Si", 0.7715, 0.6023, 0.4611], ["Si", 0.9226, 0.9219, 0.1286], ["O", 0.8576, 0.5457, 0.9135], ["O", 0.8232, 0.7323, 0.7959], ["O", 0.8903, 0.375, 0.2237], ["O", 0.8442, 0.5798, 0.1815], ["O", 0.8307, 0.5035, 0.3972], ["Si", 0.9568, 0.7533, 0.485], ["Si", 0.0208, 0.9492, 0.8994], ["O", 0.648, 0.9578, 0.8763], ["O", 0.417, 0.8446, 0.5667], ["O", 0.982, 0.575, 0.7413], ["O", 0.8777, 0.3859, 0.7827], ["Si", 0.5229, 0.4485, 0.118], ["Si", 0.4043, 0.9317, 0.462], ["O", 0.293, 0.8416, 0.7492], ["O", 0.8964, 0.1909, 0.6976], ["O", 0.559, 0.3655, 0.7519], ["O", 0.7529, 0.0268, 0.6835], ["O", 0.3456, 0.7118, 0.2559], ["O", 0.4669, 0.8903, 0.3529], ["O", 0.0121, 0.2681, 0.058], ["Si", 0.7926, 0.7487, 0.6614], ["O", 0.3139, 0.1062, 0.0261], ["O", 0.5629, 0.2114, 0.5947], ["O", 0.3546, 0.1774, 0.7028], ["O", 0.6884, 0.0917, 0.2539], ["O", 0.3093, 0.9515, 0.1815], ["O", 0.1431, 0.7113, 0.6762], ["O", 0.1736, 0.29, 0.6536], ["O", 0.1427, 0.3892, 0.45], ["Si", 0.7305, 0.0203, 0.3635], ["Si", 0.5284, 0.6316, 0.7521], ["O", 0.0846, 0.0397, 0.4125], ["O", 0.2186, 0.1548, 0.2109], ["Si", 0.1619, 0.8353, 0.7108], ["O", 0.879, 0.8167, 0.2019], ["O", 0.7426, 0.3357, 0.6161], ["Al", 0.3543, 0.8476, 0.2709], ["O", 0.9701, 0.3644, 0.5863], ["O", 0.5497, 0.3321, 0.1883], ["O", 0.4908, 0.4212, 0.9917], ["O", 0.1892, 0.213, 0.8647], ["O", 0.7441, 0.1511, 0.8582], ["O", 0.9235, 0.0195, 0.8344], ["O", 0.1164, 0.0285, 0.9491], ["O", 0.1298, 0.3564, 0.2421], ["O", 0.8413, 0.7176, 0.3974], ["Si", 0.7357, 0.1075, 0.1269], ["Si", 0.1382, 0.454, 0.3291], ["Si", 0.9847, 0.0623, 0.3174], ["Si", 0.5327, 0.5509, 0.5004], ["O", 0.0243, 0.528, 0.3059], ["O", 0.0096, 0.9817, 0.2123], ["Si", 0.2329, 0.2872, 0.1897], ["Si", 0.1352, 0.9258, 0.4643], ["O", 0.4369, 0.5592, 0.8111], ["Si", 0.95, 0.4817, 0.8371], ["O", 0.9747, 0.1845, 0.2683], ["Si", 0.4189, 0.8487, 0.7021], ["O", 0.5205, 0.2245, 0.3807], ["O", 0.7306, 0.6844, 0.0062], ["O", 0.6385, 0.5209, 0.1244], ["Si", 0.8294, 0.0964, 0.7661], ["Si", 0.3658, 0.584, 0.289], ["O", 0.6292, 0.1073, 0.0413], ["Si", 0.42, 0.0812, 0.7759], ["O", 0.64, 0.6036, 0.4305], ["O", 0.6544, 0.6072, 0.809], ["O", 0.7153, 0.8903, 0.3426], ["O", 0.6794, 0.8224, 0.651], ["O", 0.4317, 0.5221, 0.1891], ["O", 0.3113, 0.027, 0.8367], ["O", 0.1494, 0.4982, 0.6291], ["Si", 0.722, 0.621, 0.1288], ["O", 0.5253, 0.6178, 0.6154], ["O", 0.4987, 0.7623, 0.7692], ["O", 0.5163, 0.1321, 0.8524], ["Si", 0.4676, 0.2499, 0.2563], ["O", 0.652, 0.0589, 0.4656], ["Si", 0.5419, 0.1396, 0.4843], ["Al", 0.1188, 0.3212, 0.9736], ["O", 0.2667, 0.9097, 0.4161], ["O", 0.3278, 0.3649, 0.8095], ["O", 0.0483, 0.8299, 0.4236], ["Si", 0.9276, 0.2631, 0.1627], ["O", 0.8975, 0.8086, 0.5922], ["O", 0.5561, 0.4231, 0.5318], ["O", 0.786, 0.6319, 0.5927], ["O", 0.0628, 0.4312, 0.8962], ["Si", 0.6034, 0.335, 0.6302]]}, "run_times": ["r²SCAN and HSE06 on the channel's crystal in our DFT code (8 atoms): 52 s on 16 vCPUs (AMD EPYC).", "melt, quench and vibrations of the glass with PET-MAD, 6 runs (118 atoms): 2,426 to 2,746 s each on 4 vCPUs (AMD EPYC).", "r²SCAN relaxation of the glass in our DFT code, 6 runs (118 atoms): 82 to 181 s each on 16 vCPUs (AMD EPYC, Intel Xeon).", "levels of the glass in our DFT code, once with HSE06 and twice with dielectric-dependent PBE0, 6 runs (118 atoms): 219 to 574 s each on 16 vCPUs (AMD EPYC, Intel Xeon).", "melt and quench of the insulator on the channel with PET-MAD, 10 runs (274 atoms): 882 to 1,905 s each on 16 vCPUs (AMD EPYC, Intel Xeon).", "r²SCAN relaxation of the stack in our DFT code, 10 runs (274 atoms): 274 to 834 s each on 16 vCPUs (AMD EPYC, Intel Xeon)."]}